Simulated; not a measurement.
{"subject": "A step of wet etching: the Ga–N bond of Ga(OH)₂(H₂O)–NHGa(OH)₂(H₂O), attacked in water by H₃O⁺ (hydrolysis), with 3 further water molecules", "context": "The cluster is a free molecule that stands for one site of GaN, with no lattice to hold it. A metal starts with at most four neighbours here, fewer than it has in many solids, and so may react far more easily than its film. Its levels include its uptake of water, which is taken to be fast, so they aren't like for like with a nonmetal's. It can take up only the case's own few waters, which it shares with any second metal, so it may still have too few. The etchant is met in acid baths. Clusters and etchants are crossed systematically, so this needn't be a workable etch, and one step's rate isn't a film's etch rate.", "cluster_smiles": "[OH][Ga]([OH])(<-[OH2])[NH:2][Ga:1]([OH])([OH])<-[OH2]", "etchant_smiles": "[OH3+:3]", "numbered_atoms": "1 is the centre, 2 leaves it, and 3 or an atom like it attacks. Protons on N, O, S and halogens are free to move, so the names are of the starting forms.", "total_charge": 1, "method": {"search": "A learned potential (OrbMol-v2), with a correction for the solvent that we fitted to DFT, searched at random for the complexes, intermediates and saddles, with protons passing directly or by way of the other molecules. It kept only paths on which the named etchant breaks the named bond, though a water may bind the centre too, and which leave the cluster's other bonds whole. So an attack by another of the molecules, on another bond or on a capping group may be faster. It also left out structures with a further bridge to a metal, which can be much lower. Most of that search ran on a quicker network that we taught to copy the potential, which then refined the lowest. A second search tried more of the waters on each metal, and other ways of sharing them and their protons, at the minima and saddles of the likelier paths, and a third did so again at those that then seemed to decide the barrier. DFT converged those that seemed clearly lower, and ωB97M-V chose among them. B3LYP-D4 binds each of a metal's ligands about 10 kJ/mol more weakly than ωB97M-V. That, and its liking for H₃O⁺, were then allowed for in choosing those forms, the paths and the side wells. All structures are closed shells, so no path by way of radicals, or of the solid's own electrons and holes, was searched.", "structures_and_vibrations": "B3LYP-D4 in PySCF, in a C-PCM continuum of water with SMD's radii (but at least 2 Å for metals), then converged the lowest candidates, followed each saddle downhill to both its ends by relaxations in short steps, and gave the vibrations, by differences of its forces. Its basis is def2-SVP on H to F, and def2-TZVP on heavier atoms without the main groups' f functions, with diffuse functions on N, chalcogens and halogens. Every structure, vibration and energy here is from DFT or beyond. ", "energies": "Final energies are single points by PySCF, in the def2-TZVPD basis with density fitting, in SMD's continuum of water at 25 °C, with SMD18's radii for Br and I and at least 2 Å for each metal. Elements past Kr have def2's scalar-relativistic core potentials, and there is no other relativity, no spin–orbit coupling and no counterpoise correction. The second continuum is C-PCM, with 1.2 times the van der Waals radii (1.32 Å for H, and at least 2.4 Å for metals) and no surface tensions. The values in a vacuum are on the same structures. There most ions with two or more negative charges don't bind their last electrons, which only the basis holds in. CCSD(T) is a composite estimate of its basis limit in a vacuum, with ωB97M-V's solvation energy added: Hartree–Fock in quadruple zeta, MP2's correlation extrapolated from triple and quadruple zeta (both by PySCF), and Psi4's DLPNO-CCSD(T) less its local MP2 in triple zeta, with its normal cut-offs, but for a tight one on pairs and looser ones on triples. The bases are jun-cc-pV(n+d)Z for H, B to F and Al to Cl, cc-pwCVnZ for the d block, and aug-cc-pwCVnZ less its highest diffuse shell for the heavier p block, with core potentials from Cu on. The d block's outer cores and the heavier p block's d shells are correlated, and other cores are frozen. On 14 small reactions of ours, the local approximation was 0.014 eV (0.6% of their mean size) from canonical CCSD(T) on average, and at most 0.04 eV (3%), and bound every complex a little too weakly.", "charges_and_bond_orders": "Charges, Wiberg's bond orders (both in intrinsic atomic orbitals) and frontier levels are ωB97M-V's in SMD. Atoms are numbered by their lines in that point's own structure, and angles are in degrees.", "free_energies": "A free energy adds to each method's energy the zero-point and thermal terms of a rigid rotor and harmonic oscillator, with Grimme's free-rotor entropy for soft modes, at 1 mol/L. Each state is the lowest arrangement that was found for it, with no symmetry number or entropy of conformers, so values are for one bond. Changes of conformer and of hydrogen bonds, the moves of protons away from an intermediate's centre or within the reactants' and products' complexes, and a metal's uptake of water are all taken to be fast.", "barriers_and_rates": "The barrier is the largest rise in free energy along the path, from the separate reactants, their complex, or any intermediate that is reached before that rise's top. B3LYP-D4, with estimated thermal terms, judges which minima off the path are so reached. But where such a minimum seemed deep enough to raise the barrier, and its way in lay within about 30 kJ/mol of that top, ωB97M-V at 25 °C settles it for all methods. Every method's barrier is along the path that is lowest by ωB97M-V, which needn't be its own lowest. Rates are Eyring's, with no tunnelling or recrossing. The continuum is that of pure water at 25 °C at every temperature, which is a rough stand-in for a hot or concentrated bath, and its own entropy is counted in the energy. Bringing molecules together costs a gas's entropy here, so a barrier from the separate reactants probably grows too fast with temperature, by roughly 15 kJ/mol in 100 K, and these rates give no reliable activation energy."}, "known_errors": "These calculations missed their check against measurements, in every method. On 31 measured rates of molecules in water, ωB97M-V's barriers are 13 kJ/mol (17%) off on average, which is over a hundredfold in rate. It orders 49 of 53 clearly different pairs of molecules' rates rightly, but its differences are about as far off as the measured ones are large. Against 19 etch rates of Si, Ge and their compounds, each taken as one site's barrier, it's 27 kJ/mol (30%) off, and orders only 16 of 21 clear pairs rightly, so it doesn't predict selectivities. Its 22 activation energies are 30 kJ/mol (51%) too low on average. No molecule tested an oxidation, fluoride's attack on Si, or any bond of Si or Ge but Si–O, and nothing tested HfO₂, ZrO₂, a low-k film or any III–V compound but AlN. For metals, ωB97M-V's barriers are 15 kJ/mol (29%) too low on average for eight exchanges on dissolved Al and Ga. Against nine etch rates of metals' oxides they are 44 (54%) too low, and order only 8 of 14 clear pairs rightly. Water's own path also runs in such a bath, so a barrier above water's doesn't mean that this etchant slows the step. In our own tests, three new searches in place of the one, with an earlier and less thorough way of following them up, moved 102 barriers by 4 kJ/mol (6%) on average, 13 of them by over 10, and by at most 26. Converging and vibrating the structures again in a triple-zeta basis on every atom moved 21 smaller cases' barriers by 1.2 kJ/mol (1.4%) on average, and by at most 4. The forces leave out the grid's response. Adding it, on a finer grid, moved 34 structures' free energies by 0.3 kJ/mol on average (0.4% of a typical barrier), and by at most 3.", "separate_reactants": {"about": "The zero of every level is the cluster alone at 1 mol/L, and the etchant together with its waters at 1 mol/L, each in the continuum. The cluster's form has NH₂(Ga)(Ga) and OH(Ga) in place of the named form's NH(Ga)(Ga) and OH₂(Ga), since none was found that is clearly lower by ωB97M-V. Its metal has taken up no more water there, so the other levels include any that it then binds.", "cluster": {"centre": "Ga6", "centre's_charge": 1.39, "centre's_neighbours": [{"atoms": "Ga6–N5", "group": "NH₂(Ga), which leaves", "length_ang": 1.963, "bond_order": 0.54, "charge": -0.96, "hydrogen_bonds_accepted": 0}, {"atoms": "Ga6–O7", "group": "OH₂", "length_ang": 1.975, "bond_order": 0.42, "charge": -0.71, "hydrogen_bonds_accepted": 0, "angle_from_the_leaving_atom": 96}, {"atoms": "Ga6–O8", "group": "OH", "length_ang": 1.833, "bond_order": 0.71, "charge": -0.95, "hydrogen_bonds_accepted": 0, "angle_from_the_leaving_atom": 109}, {"atoms": "Ga6–O9", "group": "OH", "length_ang": 1.825, "bond_order": 0.74, "charge": -0.92, "hydrogen_bonds_accepted": 0, "angle_from_the_leaving_atom": 119}], "highest_filled_eV": -10.765, "lowest_empty_eV": 0.337}, "etchant_with_its_waters": {"molecules": "H₃O⁺ + 3 H₂O", "highest_filled_eV": -12.24, "imaginary_modes_counted_as_real_per_cm": ["30i"]}}, "mechanism": "hydrolysis, in which the metal's uptake of water isn't counted as a step of its own", "lowest_path_found": [{"point": "the reactants' complex", "molecules": "Ga₂H₁₂NO₇⁺ + 3 H₂O", "free_energy_at_25_C_kJ_per_mol": {"ωB97M-V": -25.3, "PBE0-D3(BJ)": -24.3, "r²SCAN-D4": -31.2, "LC-ωPBE-D3(BJ)": -19.7, "ωB97M-V in C-PCM": -23.4}, "energy_without_thermal_terms_by_ωB97M-V_kJ_per_mol": -111.9, "centre": "Ga6", "centre's_charge": 1.36, "centre's_neighbours": [{"atoms": "Ga6–N5", "group": "NH₂(Ga), which leaves", "length_ang": 1.962, "bond_order": 0.54, "charge": -0.95, "hydrogen_bonds_accepted": 0}, {"atoms": "Ga6–O7", "group": "OH₂", "length_ang": 1.934, "bond_order": 0.47, "charge": -0.71, "hydrogen_bonds_accepted": 0, "angle_from_the_leaving_atom": 117}, {"atoms": "Ga6–O8", "group": "OH", "length_ang": 1.831, "bond_order": 0.73, "charge": -0.92, "hydrogen_bonds_accepted": 0, "angle_from_the_leaving_atom": 126}, {"atoms": "Ga6–O9", "group": "OH₂", "length_ang": 2.108, "bond_order": 0.34, "charge": -0.7, "hydrogen_bonds_accepted": 0, "angle_from_the_leaving_atom": 86}, {"atoms": "Ga6–O10", "group": "OH₂", "length_ang": 2.058, "bond_order": 0.37, "charge": -0.7, "hydrogen_bonds_accepted": 0, "angle_from_the_leaving_atom": 93}]}, {"point": "saddle 1", "what": "Between the two ends of its descents, Ga6–N5 breaks.", "unstable_mode_per_cm": "87i", "that_mode_mostly_changes": ["N5–Ga6"], "free_energy_at_25_C_kJ_per_mol": {"ωB97M-V": 39.5, "PBE0-D3(BJ)": 35.9, "r²SCAN-D4": 33.1, "LC-ωPBE-D3(BJ)": 46.5, "ωB97M-V in C-PCM": 33.8}, "energy_without_thermal_terms_by_ωB97M-V_kJ_per_mol": -37.1, "centre": "Ga6", "centre's_charge": 1.38, "centre's_neighbours": [{"atoms": "Ga6–N5", "group": "NH₂(Ga), which leaves", "length_ang": 3.108, "bond_order": 0.09, "charge": -0.99, "hydrogen_bonds_accepted": 0}, {"atoms": "Ga6–O7", "group": "OH", "length_ang": 1.869, "bond_order": 0.58, "charge": -0.82, "hydrogen_bonds_accepted": 2, "angle_from_the_leaving_atom": 86}, {"atoms": "Ga6–O8", "group": "OH", "length_ang": 1.824, "bond_order": 0.74, "charge": -0.92, "hydrogen_bonds_accepted": 0, "angle_from_the_leaving_atom": 72}, {"atoms": "Ga6–O9", "group": "OH", "length_ang": 1.852, "bond_order": 0.62, "charge": -0.86, "hydrogen_bonds_accepted": 1, "angle_from_the_leaving_atom": 81}, {"atoms": "Ga6–O11", "group": "OH₂", "length_ang": 1.977, "bond_order": 0.43, "charge": -0.7, "hydrogen_bonds_accepted": 0, "angle_from_the_leaving_atom": 172}]}, {"point": "the products' complex", "molecules": "GaH₆NO₃ + GaH₆O₄⁺ + 3 H₂O", "free_energy_at_25_C_kJ_per_mol": {"ωB97M-V": -44.0, "PBE0-D3(BJ)": -53.8, "r²SCAN-D4": -53.4, "LC-ωPBE-D3(BJ)": -44.4, "ωB97M-V in C-PCM": -51.0}, "energy_without_thermal_terms_by_ωB97M-V_kJ_per_mol": -116.6, "centre": "Ga6", "centre's_charge": 1.43, "centre's_neighbours": [{"atoms": "Ga6–N5", "group": "NH₃(Ga), which leaves", "length_ang": 3.923, "bond_order": 0, "charge": -0.8, "hydrogen_bonds_accepted": 0}, {"atoms": "Ga6–O7", "group": "OH", "length_ang": 1.83, "bond_order": 0.71, "charge": -0.87, "hydrogen_bonds_accepted": 1}, {"atoms": "Ga6–O8", "group": "OH", "length_ang": 1.827, "bond_order": 0.71, "charge": -0.88, "hydrogen_bonds_accepted": 1}, {"atoms": "Ga6–O9", "group": "OH₂", "length_ang": 1.917, "bond_order": 0.48, "charge": -0.73, "hydrogen_bonds_accepted": 0}, {"atoms": "Ga6–O10", "group": "OH₂", "length_ang": 1.913, "bond_order": 0.49, "charge": -0.73, "hydrogen_bonds_accepted": 0}]}], "barrier": {"at_25_C_kJ_per_mol": {"ωB97M-V": 64.8, "PBE0-D3(BJ)": 60.1, "r²SCAN-D4": 64.3, "LC-ωPBE-D3(BJ)": 66.2, "ωB97M-V in C-PCM": 57.2}, "range_over_the_methods_kJ_per_mol": 9.0, "that_range_as_percent_of_ωB97M-V's_barrier": 14, "by_ωB97M-V_it_runs": "from the reactants' complex to saddle 1", "its_parts_by_ωB97M-V_kJ_per_mol": {"energy_in_a_vacuum": 55.8, "the_continuum": 19.0, "zero_point_energy": -8.7, "thermal_enthalpy": -0.3, "minus_T_times_entropy": -0.9}, "the_same_rise_by_the_structures'_B3LYP-D4_kJ_per_mol": 64.6}, "rates": [{"celsius": 25, "barrier_by_ωB97M-V_kJ_per_mol": 64.8, "log10_of_the_rate_per_second_with_1_mol_per_L_of_etchant": {"ωB97M-V": 1.4, "PBE0-D3(BJ)": 2.3, "r²SCAN-D4": 1.5, "LC-ωPBE-D3(BJ)": 1.2, "ωB97M-V in C-PCM": 2.8}}, {"celsius": 80, "barrier_by_ωB97M-V_kJ_per_mol": 65.1, "log10_of_the_rate_per_second_with_1_mol_per_L_of_etchant": {"ωB97M-V": 3.2, "PBE0-D3(BJ)": 3.9, "r²SCAN-D4": 3.3, "LC-ωPBE-D3(BJ)": 3.0, "ωB97M-V in C-PCM": 4.4}}, {"celsius": 160, "barrier_by_ωB97M-V_kJ_per_mol": 69.3, "log10_of_the_rate_per_second_with_1_mol_per_L_of_etchant": {"ωB97M-V": 4.6, "PBE0-D3(BJ)": 5.0, "r²SCAN-D4": 5.1, "LC-ωPBE-D3(BJ)": 3.8, "ωB97M-V in C-PCM": 5.3}}], "net_reaction": {"about": "That bond's reaction with the neutral reagent, between separate molecules in the continuum with no explicit water, each at 1 mol/L but for water, which is pure. The form of [OH][Ga]([OH])(<-[OH2])[NH][Ga]([OH])([OH])<-[OH2] that is used has NH₂(Ga)(Ga) and OH(Ga) in place of the named form's NH(Ga)(Ga) and OH₂(Ga), since none was found that is clearly lower by ωB97M-V. The form of [NH2][Ga]([OH])([OH])<-[OH2] that is used has NH₃(Ga) and OH(Ga) in place of the named form's NH₂(Ga) and OH₂(Ga), since none was found that is clearly lower by ωB97M-V. Against eight measured equilibria, ωB97M-V's net reactions are 28 kJ/mol (109%) too favourable for the four in which HF replaces a borate's OH, and 6 (47%) off on average for the rest.", "smiles": "O + [OH][Ga]([OH])(<-[OH2])[NH][Ga]([OH])([OH])<-[OH2] >> [NH2][Ga]([OH])([OH])<-[OH2] + [OH][Ga]([OH])([OH])<-[OH2]", "free_energy_at_25_C_kJ_per_mol": {"ωB97M-V": -13.1, "PBE0-D3(BJ)": -6.6, "r²SCAN-D4": -8.3, "LC-ωPBE-D3(BJ)": -10.7, "CCSD(T)": -15.6, "ωB97M-V in C-PCM": -5.0}, "energy_without_thermal_terms_by_ωB97M-V_kJ_per_mol": 18.6}, "starts_in_the_search": 11677, "series": ["M(OH)₂(H₂O)–NHM(OH)₂(H₂O), in which what changes is the element M", "Ga(OH)₂(H₂O)–NHGa(OH)₂(H₂O) with each etchant"], "structures_ang": {"the separate cluster": ["O -0.517 -1.581 -1.218", "Ga 0.485 -1.435 0.378", "O -0.716 -1.233 1.777", "O 1.844 -2.663 0.526", "N 1.234 0.393 0.251", "Ga -0.198 1.701 -0.057", "O -0.881 0.864 -1.710", "O -1.450 1.530 1.270", "O 0.253 3.384 -0.599", "H -0.039 -2.058 -1.913", "H -1.351 -1.961 1.838", "H 1.505 -3.556 0.693", "H -1.798 1.090 -1.943", "H 1.934 0.441 -0.496", "H -0.809 -0.175 -1.631", "H -1.407 0.604 1.590", "H 0.181 4.025 0.124", "H 1.729 0.631 1.117"], "the reactants' complex": ["O 0.637 1.778 1.162", "Ga -1.029 0.955 1.312", "O -0.989 -0.737 2.127", "O -2.202 2.125 2.114", "N -1.482 0.482 -0.551", "Ga -0.440 -0.956 -1.386", "O 1.240 -1.419 -0.547", "O -0.927 -1.912 -2.870", "O -1.416 -2.237 -0.025", "O 0.649 0.349 -2.545", "O 1.147 -2.336 1.903", "O 0.926 2.694 -1.396", "O 2.786 0.536 0.137", "H 0.825 2.384 1.895", "H -1.513 -0.777 2.940", "H -3.050 1.701 2.313", "H 1.195 -1.857 0.363", "H -1.423 1.327 -1.128", "H 1.890 -0.649 -0.412", "H -1.530 -2.636 -2.648", "H -1.044 -3.132 0.035", "H -1.352 -1.836 0.891", "H -2.468 0.201 -0.567", "H 0.290 0.461 -3.440", "H 0.765 1.276 -2.158", "H 1.935 -2.031 2.378", "H 0.417 -1.715 2.164", "H 0.790 2.488 -0.435", "H 0.219 3.314 -1.631", "H 3.105 1.116 -0.571", "H 2.049 1.040 0.576"], "saddle 1": ["O -2.347 -0.671 -0.388", "Ga -1.356 -2.310 0.078", "O -2.536 -3.374 0.980", "O -0.202 -1.639 1.471", "N -0.297 -2.569 -1.439", "Ga 1.162 0.176 -1.418", "O -0.526 0.935 -1.153", "O 1.567 -0.682 -2.976", "O 1.693 -0.457 0.240", "O -0.455 2.323 1.169", "O 2.215 1.834 -1.642", "O -1.300 0.302 2.825", "O 2.064 3.215 0.533", "H -2.869 -0.283 0.334", "H -3.063 -3.921 0.378", "H 0.605 -1.177 1.034", "H -0.634 -0.936 2.059", "H -0.856 -2.854 -2.246", "H -1.676 0.039 -0.711", "H 1.081 -1.524 -2.931", "H 0.401 -3.302 -1.294", "H 2.487 -1.010 0.184", "H -1.089 3.056 1.145", "H -0.806 1.478 -1.906", "H -0.549 1.861 0.293", "H 3.136 1.707 -1.924", "H 2.227 2.404 -0.792", "H -0.998 1.089 2.304", "H -0.957 0.436 3.722", "H 2.701 2.915 1.200", "H 1.176 2.937 0.874"], "the products' complex": ["O 1.196 -2.014 -0.226", "Ga 2.062 -1.299 -1.712", "O 3.488 -2.255 -2.365", "O 2.397 0.457 -1.189", "N 0.763 -1.241 -3.213", "Ga -1.221 0.756 -0.479", "O -2.614 1.564 0.389", "O -1.292 0.458 -2.281", "O -0.949 -0.880 0.482", "O 0.423 1.693 -0.202", "O -2.998 1.276 3.030", "O 0.890 1.845 2.365", "O -0.790 -0.224 3.030", "H 1.112 -2.979 -0.268", "H 4.193 -2.355 -1.707", "H 2.882 0.969 -1.853", "H -2.883 2.401 -0.018", "H 0.408 -2.173 -3.448", "H -0.050 -0.643 -2.944", "H -2.185 0.225 -2.579", "H -0.887 -0.726 1.475", "H -0.082 -1.380 0.197", "H 1.177 -0.850 -4.065", "H 1.242 1.220 -0.633", "H 0.637 1.792 0.783", "H -2.928 1.415 2.047", "H -3.842 0.821 3.166", "H 0.384 1.074 2.717", "H 1.818 1.665 2.579", "H -0.704 -0.874 3.744", "H -1.649 0.262 3.178"]}, "run_times": ["search by a learned potential (OrbMol-v2) plus a model of solvation (31 atoms): 736 s on 32 vCPUs (AMD EPYC).", "convergence of saddles, with the descents to their ends, by B3LYP-D4 in C-PCM water, in PySCF (31 atoms): 910 s on 16 vCPUs (AMD EPYC).", "relaxation of the lowest candidates by B3LYP-D4 in C-PCM water, in PySCF, 2 runs (31 atoms): 761 to 860 s each on 16 vCPUs (AMD EPYC).", "search by a learned potential (OrbMol-v2) plus a model of solvation, 10 runs (11 to 31 atoms): 32 to 966 s each on 16 vCPUs (AMD EPYC, Intel Xeon).", "vibrations by B3LYP-D4 in C-PCM water, in PySCF, 3 runs (31 atoms): 949 to 1,260 s each on 32 vCPUs (AMD EPYC, Intel Xeon).", "def2-TZVPD single points in PySCF, in four functionals in SMD water, and in ωB97M-V also in C-PCM and a vacuum, 3 runs (31 atoms): 889 to 956 s each on 8 vCPUs (AMD EPYC).", "relaxation of the lowest candidates by B3LYP-D4 in C-PCM water, in PySCF (18 atoms): 242 s on 8 vCPUs (Intel Xeon).", "vibrations by B3LYP-D4 in C-PCM water, in PySCF (18 atoms): 504 s on 16 vCPUs (AMD EPYC).", "relaxation of the lowest candidates by B3LYP-D4 in C-PCM water, in PySCF, 4 runs (3 to 13 atoms): 17 to 157 s each on 4 vCPUs (AMD EPYC, Intel Xeon).", "vibrations by B3LYP-D4 in C-PCM water, in PySCF, 4 runs (3 to 13 atoms): 7 to 186 s each on 4 vCPUs (AMD EPYC, Intel Xeon).", "search by a learned potential (OrbMol-v2) plus a model of solvation, 2 runs (3 to 10 atoms): 10 to 220 s each on 4 vCPUs (AMD EPYC).", "def2-TZVPD single points in PySCF, in four functionals in SMD water, and in ωB97M-V also in C-PCM and a vacuum, 5 runs (3 to 18 atoms): 18 to 418 s each on 4 vCPUs (AMD EPYC)."]}